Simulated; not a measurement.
{"formula": "Pd7Au2", "space_group": "P-31m", "property": "magnetic moments under pressure", "method": {"name": "r²SCAN, from cells of slightly less and more volume with the shape and atoms relaxed, at 0 K", "program": "dft", "known_error": "In our tests of r²SCAN on three strongly magnetic metals, the net moment's fall with pressure was within 12% of the measured one in two of them, but three times too small in YFe₂, and in 29 crystals whose d ln m/d ln V was 1 or more, another meta-GGA found no magnetic order in half, and typically differed by a factor of two in the rest."}, "notes": ["The values leave out spin–orbit coupling."], "caution": "The crystal's structure or ground state is in some doubt; see the notes after the results.", "structure": {"cell": {"a": 4.844, "c": 6.874}, "sites": [["Pd", "1a", 0, 0, 0], ["Pd", "6k", 0.3319, 0, 0.3368], ["Au", "2c", "1/3", "2/3", 0]], "relaxed_in": "r²SCAN", "starting_structure": "a calculated one from the Alexandria database"}, "values": {"log_moment_slope_with_log_volume": 0.73, "hydrostatic_bulk_modulus_GPa": 176}, "ground_state": {"method": "r²SCAN", "program": "dft", "energy_above_hull_meV_per_atom": 17, "magnetic_order": "ferromagnetic", "kind_of_order_is_decided_in_this_method": false}, "notes_on_the_results": {"notes": ["With 2% less and more volume (steps of 0.02 in ln V), and the shape and atoms relaxed, in the same magnetic order, the pressure changes by +3.72 and −3.32 GPa, which is a bulk modulus of 176 GPa. Each 1% of volume changes a by 0.33% and c by 0.34%.", "The integral of the spin density's size, which is 0.26 μB per atom, changes by −1.65% when squeezed and by +1.26% when stretched, so d ln m/d ln V is 0.73. The net moment changes by −0.028 and +0.019 μB per formula unit.", "The remaining notes are on the crystal's structure and ground state.", "The magnetic order is undecided, since the lowest states are too close to rank with confidence. DFT often gives a metal weak moments that the real one lacks, so this one's may not be real."]}, "run_times": {"this_property": ["r²SCAN relaxation in a fixed cell, 5 runs (9 atoms, 700 k-points, spin-polarised): from 12 s (1 step) to 45 s (3 steps) on 16 vCPUs (AMD EPYC), summing to 2.0 min."]}}